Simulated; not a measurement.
{"formula": "Ca4MgSn3", "space_group": "I4/mcm", "property": "plasma frequency and Fermi velocity", "method": {"name": "r²SCAN", "program": "The DFT code and BoltzTraP2 26.3.1", "known_error": "In our tests on 28 metals, its plasma frequencies missed the measured ones by 13% in the median and were mostly too high, most of all in the magnets Fe and FeSn, at 1.7 and 2.6 times the measured."}, "notes": ["BoltzTraP2 interpolated the bands from 16445 irreducible k-points. The sums over the Fermi surface are at 300 K, without spin–orbit coupling. The plasma frequency is Drude's, unscreened. All electrons are taken to have one mean free path λ, which isn't calculated. Correlations that make electrons heavier are left out."], "structure": {"cell": {"a": 12.296, "c": 6.042}, "sites": [["Ca", "16k", 0.0832, 0.2176, 0], ["Mg", "4b", 0, 0.5, 0.25], ["Sn", "4a", 0, 0, 0.25], ["Sn", "8h", 0.1512, 0.6512, 0]], "relaxed_in": "r²SCAN", "starting_structure": "a calculated one from the Materials Project"}, "values": {"plasma_frequency_eV": 2.52, "rms_fermi_velocity_1e5_m_per_s": 2.78, "resistivity_times_mean_free_path_1e-16_ohm_m2": 29.2, "lowest_plasma_frequency_eV": 1.98, "highest_plasma_frequency_eV": 3.35, "resistivity_times_mean_free_path_along_best_axis_1e-16_ohm_m2": 22.9, "resistivity_times_mean_free_path_along_worst_axis_1e-16_ohm_m2": 33.8}, "ground_state": {"method": "r²SCAN", "program": "dft", "energy_above_hull_meV_per_atom": 13, "magnetic_order": "none"}, "notes_on_the_results": {"notes": ["The plasma frequency is 1.98 eV in the ab plane and 3.35 along c, with a root mean square of 2.52. On their own k-mesh, these sums have 0.90 states per eV and atom at the Fermi level.", "The resistivity times λ is 33.8 × 10⁻¹⁶ Ω m² in the ab plane and 22.9 along c, with a harmonic mean of 29.2."]}, "run_times": {"this_property": ["r²SCAN single point with band energies, 22 runs (16 atoms, 160 k-points): from 14 s (bands at 26 k-points) to 3.3 min (bands at 2,056 k-points) on 16 vCPUs (AMD EPYC), summing to 38 min.", "BoltzTraP2, band interpolation and Boltzmann transport, 5 runs (16 atoms, 7 bands): from 4 s (26 irreducible k-points) to 42 s (2,112 irreducible k-points) on 4 vCPUs (Intel Xeon), summing to 61 s.", "BoltzTraP2, band interpolation and Boltzmann transport, 2 runs (16 atoms, 7 bands): 3.4 min (5,832 irreducible k-points) and 29 min (16,445 irreducible k-points) on 32 vCPUs (AMD EPYC).", "Together these used 28 vCPU-hours."]}}